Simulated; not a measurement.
{"formula": "CsLaCdSe3", "space_group": "Cmcm", "property": "refractive index and optical absorption", "method": {"name": "r²SCAN+rVV10 by independent particles, moved to HSE06's gap, without excitons, local fields, phonons or spin–orbit coupling", "program": "dft", "known_error": "In our tests on 54 crystals with direct gaps over 1.2 eV, it missed the refractive index measured below the gap by 3% on average, while Abbe numbers were about a quarter too high, and absorption near the edge was often only half the measured."}, "notes": ["r²SCAN+rVV10 misplaces the f levels of La, so the transitions from or to them are unreliable.", "The onsets share the error of HSE06's gap. In our tests on 150 semiconductors to which it gave 1 to 4 eV, HSE06 missed the measured gap by 0.3 eV on average, and was up to about 1 eV too narrow in ionic ones.", "The remaining notes are on the crystal's structure and ground state.", "The gap in r²SCAN+rVV10 is typically 20 to 30% too narrow, by our tests."], "caution": "Some of these results are doubtful; see the notes after them.", "structure": {"cell": {"a": 4.434, "b": 15.673, "c": 11.533}, "sites": [["Cs", "4c", 0, 0.2575, 0.25], ["La", "4a", 0, 0, 0], ["Cd", "4c", 0, 0.5407, 0.25], ["Se", "4c", 0, 0.9397, 0.25], ["Se", "8f", 0, 0.3751, 0.5549]], "relaxed_in": "r²SCAN+rVV10", "starting_structure": "a calculated one, made by putting other elements into a structure from the Materials Project or the Crystallography Open Database and relaxing it with the learned potential PET-OMat"}, "values": {"refractive_index_at_long_wavelengths": 2.28, "electronic_permittivity": 5.2, "refractive_index_at_589_nm": 2.42, "refractive_index_at_589_nm_by_polarisation": {"along a": 2.46, "along b": 2.33, "along c": 2.47}, "birefringence_at_long_wavelengths": 0.107, "birefringence_at_589_nm": 0.135, "abbe_number": 12, "onset_of_direct_absorption_at_1_per_μm_eV": 3.12, "onset_above_band_gap_eV": 0.08, "onset_of_direct_absorption_at_10_per_μm_eV": 3.68, "direct_absorption_at_589_nm_per_μm": 0, "efficiency_of_an_ideal_solar_cell_0.5_μm_thick_by_direct_absorption_percent": 3.3}, "ground_state": {"method": "r²SCAN+rVV10", "program": "dft", "energy_above_hull_meV_per_atom": 0, "magnetic_order": "none"}, "notes_on_the_results": {"notes": ["Every transition is moved up by 0.47 eV, which makes the least direct gap 3.04 eV, as in HSE06. That is also its band gap.", "The transition across r²SCAN+rVV10's least direct gap, at Γ, is allowed: its Kane energy 2|p|²/m is 1.40 eV, as a mean over polarisations (4.2 along a, 0.00 along b and 0.00 along c). Another strong transition lies only 0.07 eV higher, and isn't counted.", "Some polarisation reaches 1 per μm at 3.09 eV, and at 3.18 eV all of them do, a spread of 0.09 eV. By axis, it is first reached at 3.09 eV along a, 3.11 eV along b and 3.18 eV along c.", "Up to 10 eV, the mean ε₂, smoothed by 0.1 eV, has peaks of 8.7 at 5.0 eV and 7.0 at 6.4 eV.", "Sunlight (AM1.5G) offers 1.6 mA/cm² above the band gap of 3.04 eV, of which a film 500 nm thick on a mirror, with no reflection at its front, absorbs 1.3. With only the radiative loss of a perfect absorber with that gap, a film's efficiency would be 3.3%.", "Spin–orbit coupling, which is left out, narrows the least direct gap by 0.13 eV, and may move the onsets by as much."]}, "run_times": {"this_property": ["HSE06 single point with band energies (12 atoms, 24 k-points, bands at 4 k-points): 69 s on 16 vCPUs (Intel Xeon).", "r²SCAN+rVV10 single point with independent-particle optics (12 atoms, 40 k-points, 20-point k-mesh for the optics, 181 bands, k·p interpolation between the k-points): 2.2 min on 4 vCPUs (Intel Xeon).", "r²SCAN+rVV10 single point with independent-particle optics (12 atoms, 40 k-points, 1 k-point for the optics, 53 empty bands): 58 s on 4 vCPUs (Intel Xeon).", "Together these used 31 vCPU-minutes."]}}